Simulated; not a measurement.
{"formula": "FeSbSe", "space_group": "P2_1/c", "property": "point defect", "of": {"defect": "Br on Se's site"}, "method": {"name": "r²SCAN supercell at one k-point, searched from several starting structures in PBEsol, corrected for its size, and set against HSE06's band edges", "program": "VASP 6.6.1, with our DFT code for the band edges and the permittivity, and pydefect 0.10.1 for the correction", "known_error": "Twenty donors' levels were 0.15 eV from measured ones on average, but the seven deeper than 0.1 eV were 0.4 off and the worst 1.4; formation energies were 0.5 eV off for Schottky and Frenkel pairs, nearly all in halides, and a like calculation of neutral oxygen vacancies was 0.8 eV off."}, "notes": ["Charges from +1 to −1 were calculated, in a supercell of 72 atoms whose images lie 11.5 Å apart. There, at one mean-value k-point, away from Γ, VASP relaxed nine defect structures with PBEsol, and then, with r²SCAN, the best at each charge that the defect held. A relaxation stops, often at its first step in the second functional, once it is predicted to gain under 4 meV more in the first or 8 meV in the second, and that gain is counted. One that runs out of steps may have up to 50 meV left. The size correction (after Kumagai and Oba) uses a static permittivity of 34 to 36 by axis.", "Only the nearest neighbours are listed, so longer bonds may be left out. HSE06 may make the gap of a non-magnetic compound of Fe far too wide, as it does pyrite's by over 1 eV, so levels may lie nearer one edge or both than is given. The edges' error also passes into the formation energies of charged states, and of those with a shallow or localised carrier."], "caution": "Some of these results are doubtful; see the notes after them.", "structure": {"cell": {"a": 6.205, "b": 6.099, "c": 6.211, "beta": 113.35}, "sites": [["Fe", "4e", 0.2096, 0.0089, 0.202], ["Sb", "4e", 0.3569, 0.638, 0.1248], ["Se", "4e", 0.1461, 0.1376, 0.8278]], "relaxed_in": "r²SCAN", "starting_structure": "a calculated one from the Materials Project"}, "values": {"host_band_gap_eV": 1.17, "stable_charges": [1, 0], "transition_levels": [{"charges": "+1/0", "above_valence_band_eV": 0.64, "below_conduction_band_eV": 0.53}], "formation_energy_with_fermi_level_at_valence_band_top_eV": {"+1": 0.65, "0": 1.29, "-1": 2.53}, "formation_energy_with_fermi_level_in_mid_gap_eV": 1.24, "growth_for_these_energies": {"favours_the_defect": "most", "chemical_potentials_from_elements_at_0_K_eV": {"Br": -1.08, "Se": -0.82}, "in_equilibrium_with": ["the phases into which the crystal would decompose, in its place", "Br₂ gas at 1000 K and 1 bar", "elemental Fe", "elemental Sb"]}, "unpaired_electrons": {"+1": 0, "0": 1}, "capture_of_a_carrier": {"charge_before": 0, "captures": "hole", "zero_phonon_line_eV": 0.64, "relaxation_energy_eV": 0.12, "mean_phonon_energy_meV": 30, "huang_rhys_factor": 4.2, "classical_barrier_to_nonradiative_capture_eV": 0.53, "emission_peak_if_radiative_eV": 0.51, "emission_width_at_300_K_eV": 0.2}}, "ground_state": {"method": "r²SCAN", "program": "our DFT code", "energy_above_hull_meV_per_atom": 137, "magnetic_order": "none"}, "notes_on_the_results": {"notes": ["Aligned by the mean electrostatic potential, HSE06's valence-band top lies 0.43 eV below r²SCAN's, and its conduction-band bottom 0.04 eV above r²SCAN's, whose gap is 0.70 eV with the supercell's settings. These values leave out spin–orbit coupling, which hardly changes the ground state's gap. Unless it is said below, a deep level stays put while those edges move, so its depth changes by that edge's shift.", "No negative state was found to be stable in the gap (though the crossing (0/−1) lies only 0.07 eV inside the conduction band).", "At a charge of +1, it has 3 Fe at 2.33 to 2.41 Å and 1 Sb at 2.87 Å, where Se had 3 Fe at 2.32 to 2.38 Å and 1 Sb at 2.73 Å. At a charge of 0, with one unpaired electron and 51% of the atoms' spin on two Fe, it has 3 Fe at 2.38 to 2.44 Å and 1 Sb at 2.86 Å, where Se had 3 Fe at 2.32 to 2.38 Å and 1 Sb at 2.73 Å.", "These energies put the crystal 137 meV per atom above its competing phases of other formulas, so it is taken as level with them, which narrows the chemical potentials' range or fixes them.", "At a charge of 0 the defect can capture a hole from the valence-band top, which frees 0.64 eV. The atoms then move, by 1.3 amu^½ Å in mass-weighted distance, and give 0.12 eV to phonons, so the emission peaks at 0.51 eV. By the forces that set off that motion, the phonons' mean energy is 30 meV, and so the Huang–Rhys factor is 4.2. That makes the band 0.14 eV wide at half its height in the cold, and 0.20 eV at 300 K. The two states' parabolas cross 0.53 eV up, which is the classical barrier to capture without light. Any error in HSE06's gap passes into these energies. Stiff modes rule the phonons' mean energy, so the Huang–Rhys factor is a lower bound. In our tests in GaN, this method's emission peaks were 0.15 to 0.9 eV too low.", "Br₂ is taken as no richer than at 1000 K and 1 bar, and all else is at 0 K. No growth is in equilibrium with so unstable a crystal. Its own atoms' chemical potentials are on average 0.14 eV higher than those that are used, and one element's may be several times that, which would shift the formation energies, but not the levels.", "The remaining notes are on the crystal's structure and ground state.", "Without spin–orbit coupling, a narrow gap in r²SCAN of a compound of Sb, Te, Hg or Tl can be too wide as well as too narrow."]}, "run_times": {"this_property": ["Our DFT code, r²SCAN single point (12 atoms, 48 k-points): 12 s on 4 vCPUs (AMD EPYC).", "Our DFT code, HSE06 single point with band energies (12 atoms, 72 k-points, bands at 8 k-points): 4.6 min on 16 vCPUs (AMD EPYC).", "Our DFT code, HSE06 single point (12 atoms, 72 k-points): 1.9 min on 16 vCPUs (AMD EPYC).", "Our DFT code, r²SCAN single point with band energies (12 atoms, 96 k-points, bands at 4 k-points): 15 s on 4 vCPUs (AMD EPYC).", "Our DFT code, r²SCAN DFPT Γ-point phonons, permittivity and Born charges with their ground state (12 atoms, 180 k-points, further k-points of its own for the field's response): 4.6 min on 16 vCPUs (Intel Xeon).", "pydefect, finite-size charge corrections, 10 runs: 1 to 3 s each on 4 vCPUs, summing to 24 s.", "Its runs, timed or not, include those on the perfect crystal, and any on an element, but not those behind its hull of competing phases."]}}